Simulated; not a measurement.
{"formula": "CaLaAgF6", "space_group": "P3", "property": "lattice thermal conductivity", "of": {"temperature_K": 600}, "method": {"name": "the phonons' Boltzmann equation with three-phonon, four-phonon and isotope scattering, and wave-like tunnelling between branches, on forces from r²SCAN", "program": "The DFT code, phono3py 4.13 and FourPhonon 1.3, with our own scripts for the force constants", "known_error": "In our tests near 300 K, some in PBEsol, crystals that were too anharmonic for this method or had imaginary modes came out at 0.3 to 4 times the measured value."}, "notes": ["The crystal is taken as perfectly ordered, and any mixing of its elements on one kind of site, as in a solid solution, would usually lower the conductivity, and greatly if their masses differ widely.", "Wavevectors q are in the reciprocal axes of the conventional cell.", "The remaining notes are on the crystal's structure and ground state.", "r²SCAN puts Cu's and Ag's filled d levels too high, so such a compound's gap is typically 1 to 2 eV too narrow, and can close."], "caution": "Some of these results are doubtful; see the notes after them.", "values": {"conductivity_W_per_m_K": null}, "structure": {"cell": {"a": 6.218, "c": 3.694}, "sites": [["Ag", "1a", 0, 0, 0], ["Ca", "1b", "1/3", "2/3", 0.398], ["La", "1c", "2/3", "1/3", 0.8902], ["F", "3d", 0.0885, 0.6808, 0.8964], ["F", "3d", 0.3902, 0.0828, 0.3924]], "relaxed_in": "r²SCAN", "starting_structure": "a calculated one, made by putting other elements into a structure from the Materials Project or the Crystallography Open Database and relaxing it with the learned potential PET-OMat"}, "ground_state": {"method": "r²SCAN", "program": "dft", "energy_above_hull_meV_per_atom": 15, "magnetic_order": "none"}, "notes_on_the_results": {"notes": ["The conductivity isn't settled, since at 600 K the calculated widths of its phonons are on average 31.6% of their frequencies, counting none as over 100%, and we trust this perturbation theory only up to 8%. Without four-phonon scattering, whose calculated rates are unsure once they are so high, the mean width would be 13.3%. The fitted force constants give no imaginary phonon.", "The solution itself came to 0.76 W/(m K), as a mean over directions. That and the figures below may be far off, and count as no values. In our tests, crystals that were too anharmonic mostly came out at 0.4 to 0.9 times their measured conductivities, but CuI at 4 times. The force constants were fitted to the forces in 158 randomly displaced supercells, with Born charges found by perturbation theory with r²SCAN.", "By direction, the solution came to 0.71 W/(m K) in the plane of a and b, and 0.87 along c.", "The heat capacity is 2.93 MJ/(m³ K). In displacements as large as classical thermal motion's, the cubic forces are 28% of the harmonic ones. The strongest bonds set that figure, which says little of a loosely held atom. Over all the modes, most of which carry little heat, the phonons' widths are on average 31.6% of their frequencies, and would be 13.3% without four-phonon scattering. Four-phonon collisions make 42% of the scattering of those that carry the heat.", "Half of the heat is carried by phonons below 56 cm⁻¹, and nine tenths below 268, in a spectrum that reaches 425. Half is carried by free paths of over 1.6 nm, in modes that hold 0.85% of the heat capacity. Half is carried by phonons that are faster than 2.3 km/s, and half by those that live longer than 0.52 ps. These medians follow whichever modes still carry the heat, so more scattering can raise them.", "By frequency, in steps of 50 cm⁻¹ from zero, the shares of the heat are 39, 29, 12, 6, 3, 4 and 3%, with 4% above 350. By branch, counted from the lowest at each wavevector, the first 6 carry 1, 36, 12, 19, 3 and 5%, and the other 21 together 24%.", "These are the 8 modes with the largest shares of the heat on this mesh of 1,053 wavevectors, each with its number of equivalent wavevectors, its frequency, speed and lifetime, and their joint share: branch 2 at q = (1/9, 0, 0), ×6, 16 cm⁻¹, 2.3 km/s, 14 ps, 10.2%; branch 2 at q = (1/9, 0, 1/13), ×6, 24 cm⁻¹, 2.4 km/s, 5.6 ps, 4.0%; branch 2 at q = (0, 1/9, 1/13), ×6, 24 cm⁻¹, 2.4 km/s, 5.0 ps, 3.4%; branch 4 at q = (1/9, 0, 1/13), ×6, 52 cm⁻¹, 5.0 km/s, 1.1 ps, 3.4%; branch 2 at q = (0, 0, 1/13), ×2, 18 cm⁻¹, 2.5 km/s, 8.8 ps, 2.8%; branch 4 at q = (0, 1/9, 1/13), ×6, 52 cm⁻¹, 5.0 km/s, 0.90 ps, 2.8%; branch 4 at q = (1/9, 1/9, 0), ×6, 57 cm⁻¹, 4.4 km/s, 0.78 ps, 1.6%; branch 4 at q = (0, 0, 1/13), ×2, 44 cm⁻¹, 5.0 km/s, 1.2 ps, 1.5%. The modes nearest Γ also stand for the longer waves that the mesh misses, so their shares, and those of the lowest frequencies, depend on the mesh. The four-phonon rates are sampled at random, so the lifetime and share of a mode that is scattered mostly that way can be far off.", "It would be 32% higher without four-phonon scattering, the same with one isotope of each element, and the same by relaxation times. Tunnelling between modes gives 68% of it, or 0.52 W/(m K), which is left out of the shares of the heat above. Our own correction for the longest sound waves, which phono3py's mesh samples poorly, gives 4% of the conductivity. In grains of 100 nm, whose walls scatter every phonon, it is 0.75 W/(m K), or 99% as much. That includes 0.52 W/(m K) of tunnelling, which was calculated again with the walls' scattering added to the modes' widths. Of the heat in those grains, tunnelling aside, half is carried below 58 cm⁻¹ and nine tenths below 274, and the lowest three branches carry 46%. With tunnelling, the conductivity within such a grain is 0.69 W/(m K) along a, 0.69 along b and 0.86 along c. Tunnelling isn't calculated again for the mean values without four-phonon scattering and with one isotope of each element, but is held at 0.52 W/(m K).", "By the fitted force constants, the lowest optical mode at Γ is 16 cm⁻¹, moving the atoms mostly along c, with 73% of its kinetic energy on Ag and 15% on La; and the lowest mode of the waves that double the cell, at M, is 14 cm⁻¹, moving the atoms mostly along c, with 100% of its kinetic energy on Ag. Under 40 cm⁻¹ the fit can be off by tens of cm⁻¹, and can hide a weak instability. A mode can be low because its atoms are heavy, so these shares needn't show which atom is held most loosely.", "At 600 K its phonons are strongly damped. Heat then also shifts their frequencies, which is left out, and can change the value by a third or more.", "A separate calculation of its harmonic spectrum, by frozen waves, found no imaginary mode at its own wavevectors."]}, "run_times": {"this_property": ["Drawing of randomly displaced supercells: 1 s on 4 vCPUs (Intel Xeon).", "r²SCAN single point, 162 runs: from 7 s (27 atoms, 2×2×2 k-mesh) to 21 s (45 atoms, 2×2×2 k-mesh) on 4 vCPUs (AMD EPYC), summing to 37 min.", "r²SCAN DFPT permittivity and Born charges with their ground state (9 atoms, 72 k-points, further k-points of its own for the field's response): 13 s on 16 vCPUs (Intel Xeon).", "phono3py and FourPhonon, phonon Boltzmann transport with three-phonon scattering and randomly sampled four-phonon processes, after a fit of force constants to given forces (9 atoms, 1,053 three-phonon q-points): 3.2 min on 16 vCPUs (AMD EPYC).", "Together these used 3.4 vCPU-hours."]}}